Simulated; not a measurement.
{"series": "on bare Re(0001): WL₆ dissociates at its bond to L", "what_changes": "the ligand L", "about": "These values are gathered from the members' own records, and the series may have further members that aren't given here. A pair of members is compared in the methods that have both. The methods disagree on it if two put it in opposite orders, each by more than any stated margin, and it's otherwise too close to tell if one is within that margin. Signs are counted likewise. A percentage is null where the mean size is within the margin. Agreement between methods doesn't show that they're right.", "quantities": [{"quantity": "the barrier from the lowest earlier minimum on the surface to the saddle, in eV", "methods_and_checks": ["Plane-wave PAW DFT on slabs in the DFT code, with no zero-point terms. A learned potential proposed the structures, r²SCAN+rVV10 converged them, and any other method is a single point on those. This sort of step missed our check against measurements. Against 10 barriers from the gas to the dissociation of H₂, CH₄ and NH₃ on elemental metals, derived from experiments, r²SCAN+rVV10 was off by 0.34 eV on average (55% of their mean size), and too low in 9. Of 24 differences over 0.3 eV between those cases, r²SCAN+rVV10 had the right sign in 24, and was off by 0.26 eV (35%) on average. Most of the references are for a rigid face, where ours relaxes. That of H₂ on Ru is on the way in from the gas, where ours is a later saddle. No precursor was checked. RPBE has no dispersion term, so can put a state that dispersion binds, as it does a large adsorbed molecule, far too high. The methods' agreement is therefore also counted without it."], "members": [{"member": "CO", "note": "Its own record lists a doubt.", "r²SCAN+rVV10": 0.01, "rev-vdW-DF2": -0.01, "RPBE": -0.02}, {"member": "F", "note": "Its own record lists a doubt. Its path starts with one bond already parted, for which no saddle was located.", "r²SCAN+rVV10": 0.02, "rev-vdW-DF2": 0.02, "RPBE": -0.03}], "agreement": {"margin": 0.03, "all methods but RPBE": {"on_each_member's_sign": {"agree": 0, "disagree": 0, "too_close_to_tell": 2}, "on_each_pair's_order": {"agree": 0, "disagree": 0, "too_close_to_tell": 1}}, "all methods": {"on_each_member's_sign": {"agree": 0, "disagree": 0, "too_close_to_tell": 2}, "on_each_pair's_order": {"agree": 0, "disagree": 0, "too_close_to_tell": 1}}, "rev-vdW-DF2 against r²SCAN+rVV10": {"on_each_member's_sign": {"agree": 0, "disagree": 0, "too_close_to_tell": 2}, "on_each_pair's_order": {"agree": 0, "disagree": 0, "too_close_to_tell": 1}, "mean_difference": -0.01, "mean_absolute_difference_as_percent_of_the_mean_size": null, "mean_absolute_difference_in_changes_between_members_as_percent_of_their_mean_size": null}, "RPBE against r²SCAN+rVV10": {"on_each_member's_sign": {"agree": 0, "disagree": 0, "too_close_to_tell": 2}, "on_each_pair's_order": {"agree": 0, "disagree": 0, "too_close_to_tell": 1}, "mean_difference": -0.04, "mean_absolute_difference_as_percent_of_the_mean_size": null, "mean_absolute_difference_in_changes_between_members_as_percent_of_their_mean_size": null}}}, {"quantity": "the largest rise on the whole way from the reactants to the products, any desorption included, in eV", "methods_and_checks": ["Plane-wave PAW DFT on slabs in the DFT code, with no zero-point terms. A learned potential proposed the structures, r²SCAN+rVV10 converged them, and any other method is a single point on those. This sort of step missed our check against measurements. Against 10 barriers from the gas to the dissociation of H₂, CH₄ and NH₃ on elemental metals, derived from experiments, r²SCAN+rVV10 was off by 0.34 eV on average (55% of their mean size), and too low in 9. Of 24 differences over 0.3 eV between those cases, r²SCAN+rVV10 had the right sign in 24, and was off by 0.26 eV (35%) on average. Most of the references are for a rigid face, where ours relaxes. That of H₂ on Ru is on the way in from the gas, where ours is a later saddle. No precursor was checked. RPBE has no dispersion term, so can put a state that dispersion binds, as it does a large adsorbed molecule, far too high. The methods' agreement is therefore also counted without it."], "members": [{"member": "CO", "note": "Its own record lists a doubt.", "r²SCAN+rVV10": 0.01, "rev-vdW-DF2": -0.01, "RPBE": -0.02}, {"member": "F", "note": "Its own record lists a doubt. Its path starts with one bond already parted, for which no saddle was located.", "r²SCAN+rVV10": 0.02, "rev-vdW-DF2": 0.02, "RPBE": 0.87}], "agreement": {"margin": 0.03, "all methods but RPBE": {"on_each_member's_sign": {"agree": 0, "disagree": 0, "too_close_to_tell": 2}, "on_each_pair's_order": {"agree": 0, "disagree": 0, "too_close_to_tell": 1}}, "all methods": {"on_each_member's_sign": {"agree": 0, "disagree": 0, "too_close_to_tell": 2}, "on_each_pair's_order": {"agree": 0, "disagree": 0, "too_close_to_tell": 1}}, "rev-vdW-DF2 against r²SCAN+rVV10": {"on_each_member's_sign": {"agree": 0, "disagree": 0, "too_close_to_tell": 2}, "on_each_pair's_order": {"agree": 0, "disagree": 0, "too_close_to_tell": 1}, "mean_difference": -0.01, "mean_absolute_difference_as_percent_of_the_mean_size": null, "mean_absolute_difference_in_changes_between_members_as_percent_of_their_mean_size": null}, "RPBE against r²SCAN+rVV10": {"on_each_member's_sign": {"agree": 0, "disagree": 0, "too_close_to_tell": 2}, "on_each_pair's_order": {"agree": 0, "disagree": 0, "too_close_to_tell": 1}, "mean_difference": 0.41, "mean_absolute_difference_as_percent_of_the_mean_size": null, "mean_absolute_difference_in_changes_between_members_as_percent_of_their_mean_size": null}}}, {"quantity": "the saddle's energy from the gas, in eV", "methods_and_checks": ["Plane-wave PAW DFT on slabs in the DFT code, with no zero-point terms. A learned potential proposed the structures, r²SCAN+rVV10 converged them, and any other method is a single point on those. This sort of step missed our check against measurements. Against 10 barriers from the gas to the dissociation of H₂, CH₄ and NH₃ on elemental metals, derived from experiments, r²SCAN+rVV10 was off by 0.34 eV on average (55% of their mean size), and too low in 9. Of 24 differences over 0.3 eV between those cases, r²SCAN+rVV10 had the right sign in 24, and was off by 0.26 eV (35%) on average. Most of the references are for a rigid face, where ours relaxes. That of H₂ on Ru is on the way in from the gas, where ours is a later saddle. No precursor was checked. RPBE has no dispersion term, so can put a state that dispersion binds, as it does a large adsorbed molecule, far too high. The methods' agreement is therefore also counted without it."], "members": [{"member": "CO", "note": "Its own record lists a doubt.", "r²SCAN+rVV10": -3.65, "rev-vdW-DF2": -2.94, "RPBE": -0.53}, {"member": "F", "note": "Its own record lists a doubt. Its path starts with one bond already parted, for which no saddle was located.", "r²SCAN+rVV10": -1.24, "rev-vdW-DF2": -0.63, "RPBE": 0.84}], "agreement": {"margin": 0.03, "all methods but RPBE": {"on_each_member's_sign": {"agree": 2, "disagree": 0}, "on_each_pair's_order": {"agree": 1, "disagree": 0}}, "all methods": {"on_each_member's_sign": {"agree": 1, "disagree": 1}, "on_each_pair's_order": {"agree": 1, "disagree": 0}}, "rev-vdW-DF2 against r²SCAN+rVV10": {"on_each_member's_sign": {"agree": 2, "disagree": 0}, "on_each_pair's_order": {"agree": 1, "disagree": 0}, "mean_difference": 0.66, "mean_absolute_difference_as_percent_of_the_mean_size": 27.0, "mean_absolute_difference_in_changes_between_members_as_percent_of_their_mean_size": 4.1}, "RPBE against r²SCAN+rVV10": {"on_each_member's_sign": {"agree": 1, "disagree": 1}, "on_each_pair's_order": {"agree": 1, "disagree": 0}, "mean_difference": 2.6, "mean_absolute_difference_as_percent_of_the_mean_size": 106.3, "mean_absolute_difference_in_changes_between_members_as_percent_of_their_mean_size": 43.2}}}]}